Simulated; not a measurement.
{"formula": "AgPd2Te2", "space_group": "C2/m", "property": "plasma frequency and Fermi velocity", "method": {"name": "r²SCAN", "program": "The DFT code and BoltzTraP2 26.3.1", "known_error": "In our tests on 28 metals, its plasma frequencies missed the measured ones by 13% in the median and were mostly too high, most of all in the magnets Fe and FeSn, at 1.7 and 2.6 times the measured."}, "notes": ["BoltzTraP2 interpolated the bands from 512 irreducible k-points. The sums over the Fermi surface are at 300 K, without spin–orbit coupling. The plasma frequency is Drude's, unscreened. All electrons are taken to have one mean free path λ, which isn't calculated. Correlations that make electrons heavier are left out."], "structure": {"cell": {"a": 7.861, "b": 4.562, "c": 6.115, "beta": 90.11}, "sites": [["Ag", "2a", 0, 0, 0], ["Pd", "4i", 0.334, 0, 0.1736], ["Te", "4i", 0.3315, 0, 0.7122]], "relaxed_in": "r²SCAN", "starting_structure": "a calculated one from the Alexandria database"}, "values": {"plasma_frequency_eV": 5.19, "rms_fermi_velocity_1e5_m_per_s": 5.59, "resistivity_times_mean_free_path_1e-16_ohm_m2": 11.3, "lowest_plasma_frequency_eV": 5.01, "highest_plasma_frequency_eV": 5.52, "resistivity_times_mean_free_path_along_best_axis_1e-16_ohm_m2": 11.2, "resistivity_times_mean_free_path_along_worst_axis_1e-16_ohm_m2": 11.6}, "ground_state": {"method": "r²SCAN", "program": "dft", "energy_above_hull_meV_per_atom": 111, "magnetic_order": "none"}, "notes_on_the_results": {"notes": ["The plasma frequency is 5.52 eV along c, 5.03 along b and 5.01 along a, with a root mean square of 5.19. On their own k-mesh, these sums have 0.72 states per eV and atom at the Fermi level.", "The resistivity times λ is 11.6 × 10⁻¹⁶ Ω m² at 7° from c and 11.2 across that direction, with a harmonic mean of 11.3.", "The remaining notes are on the crystal's structure and ground state.", "The crystal's structure is within 0.1 Å of space group P-3m1."]}, "run_times": {"this_property": ["r²SCAN single point with band energies (5 atoms, 420 k-points, bands at 196 k-points): 26 s on 4 vCPUs (Intel Xeon).", "r²SCAN single point with band energies, 2 runs (5 atoms, 420 k-points): 20 s (bands at 320 k-points) and 30 s (bands at 512 k-points) on 16 vCPUs (Intel Xeon).", "BoltzTraP2, band interpolation and Boltzmann transport, 2 runs (5 atoms, 5 bands): 6 s (196 irreducible k-points) and 7 s (512 irreducible k-points) on 4 vCPUs (AMD EPYC).", "Together these used 16 vCPU-minutes."]}}